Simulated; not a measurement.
{"formula": "C14H8Cu2N6O", "space_group": "C2/c", "property": "point defect", "of": {"defect": "Cl on O's site"}, "method": {"name": "r²SCAN+rVV10 supercell at one k-point, searched from several starting structures in PBEsol, corrected for its size, and set against HSE06's band edges", "program": "VASP 6.6.1, with our DFT code for the band edges and the permittivity, our DFT code for the search for higher spins, and pydefect 0.10.1 for the correction"}, "notes": ["Charges from +1 to −1 were calculated, in a supercell of 124 atoms whose images lie 9.6 Å apart. There, at one mean-value k-point, away from Γ, VASP relaxed nine defect structures with PBEsol, and then, with r²SCAN+rVV10, the best at each charge that the defect held. A relaxation stops, often at its first step in the second functional, once it is predicted to gain under 4 meV more in the first or 8 meV in the second, and that gain is counted. One that runs out of steps may have up to 50 meV left. The size correction (after Kumagai and Oba) uses a static permittivity of 3.7 to 4.9 by axis.", "The remaining notes are on the crystal's structure and ground state.", "r²SCAN+rVV10 puts Cu's and Ag's filled d levels too high, so such a compound's gap is typically 0.6 to 1.1 eV too narrow, and can close."], "caution": "Some of these results are doubtful; see the notes after them.", "structure": {"cell": {"a": 9.617, "b": 15.542, "c": 9.269, "beta": 108.59}, "sites": [["Cu", "8f", 0.2116, 0.0508, 0.1653], ["C", "8f", 0.0065, 0.2029, 0.4224], ["C", "8f", 0.0482, 0.289, 0.4387], ["C", "8f", 0.0583, 0.3527, 0.1047], ["C", "8f", 0.1155, 0.2908, 0.7831], ["C", "8f", 0.2055, 0.004, 0.4858], ["C", "8f", 0.2043, 0.3282, 0.1619], ["C", "8f", 0.2361, 0.2408, 0.1701], ["O", "4e", 0, 0.7636, 0.25], ["N", "8f", 0.0754, 0.3713, 0.7713], ["N", "8f", 0.1337, 0.1781, 0.1306], ["N", "8f", 0.2067, 0.026, 0.3654], ["H", "8f", 0.0287, 0.4203, 0.0939], ["H", "8f", 0.0862, 0.1511, 0.4526], ["H", "8f", 0.163, 0.3066, 0.4843], ["H", "8f", 0.209, 0.1244, 0.8036]], "relaxed_in": "r²SCAN+rVV10", "starting_structure": "a measured one from the Crystallography Open Database"}, "values": {"host_band_gap_eV": 1.84, "stable_charges": null, "transition_levels": null, "formation_energy_with_fermi_level_at_valence_band_top_eV": {"0": 4.03}, "formation_energy_with_fermi_level_in_mid_gap_eV": 4.03, "growth_for_these_energies": {"chemical_potentials_from_elements_at_0_K_eV": {"Cl": -1.93, "O": -2.29}, "in_equilibrium_with": ["the phases into which the crystal would decompose, in its place", "elemental C", "solid C₃H₆N₆", "solid NH₄CH₂O₂N from the Materials Project", "solid NH₄Cl from the Materials Project"]}, "unpaired_electrons": {"0": 1}}, "ground_state": {"method": "r²SCAN+rVV10", "program": "our DFT code", "energy_above_hull_meV_per_atom": 292, "magnetic_order": "none"}, "notes_on_the_results": {"notes": ["Aligned by the mean electrostatic potential, HSE06's valence-band top lies 0.73 eV below r²SCAN+rVV10's, and its conduction-band bottom 0.31 eV above r²SCAN+rVV10's, whose gap is 0.81 eV with the supercell's settings. Unless it is said below, a deep level stays put while those edges move, so its depth changes by that edge's shift.", "The defect came out neutral at every Fermi level, but that isn't settled, and it may well have a level in the gap.", "At a charge of 0, with one unpaired electron and 67% of the atoms' spin on six C and two N, it has 2 C at 1.85 Å, where O had 2 C at 1.35 Å, and lies 0.7 Å off the site.", "By these energies the crystal can't form from H₂, N₂ and O₂ at 1000 K and 1 bar (−0.71 eV for H, −1.03 eV for N and −1.10 eV for O), so, of the growths that its competing phases allow, the one that needs the least of those gases is taken, whether or not it is the best. These energies put the crystal 292 meV per atom above its competing phases of other formulas, so it is taken as level with them, which narrows the chemical potentials' range or fixes them.", "Where a closed shell's last filled and first empty orbitals lay close in energy and were at least partly localised, our DFT code relaxed it in r²SCAN+rVV10 both without spin and as a triplet. For the charge of +1, where they lay 0.17 eV apart, the triplet puts a hole into the valence band, and so isn't counted as a state of the defect; its total energy is 0.17 eV higher than the closed shell's. For the charge of −1, where they lay 0.22 eV apart, the triplet puts an electron into the conduction band, and so isn't counted as a state of the defect; its total energy is 0.25 eV higher than the closed shell's. No state with opposed spins and no net moment was sought.", "For the charge of +1 and −1 the higher spin is passed over only for how its spread carriers are counted. With the true, wider gap the defect might hold them otherwise than in r²SCAN+rVV10, and that spin might then be the lower. So the energy at a charge of +1 or −1 turns on that, and isn't settled. That leaves the list of stable charges unsettled.", "This method gives each carrier all of its band edge's move from r²SCAN to HSE06, or none of it, though a carrier may really take a part. Carriers in a wide orbital are given all of it, which raises the calculated state by 1.5 eV at a charge of +1 and 0.6 eV at −1, and may be too much. So the energy at a charge of +1 or −1 turns on that, and isn't settled.", "The charge +1 would be stable if its energy weren't taken to move with the valence-band top from r²SCAN to HSE06. In our runs HSE06 gave about two thirds of such defects a positive charge, so any level near that band may be wrong, and +1 may be stable.", "These numbers aren't settled, and are only for information. The only charge that came out stable is 0. With the Fermi level at the valence-band top, the formation energy came out at 5.01 eV at a charge of +1 and 6.39 eV at −1.", "No growth is in equilibrium with so unstable a crystal. Its own atoms' chemical potentials are on average 0.29 eV higher than those that are used, and one element's may be many times that, which would shift the formation energies, but not the levels. The supercell's shape and volume were held, and the strain around this Cl reaches its images, so the formation energies may be too high or too low.", "In our runs such a defect very seldom keeps an odd electron at every Fermi level, so another stable charge and its level may well have been missed. Only the nearest neighbours are listed, so longer bonds may be left out.", "The remaining notes are on the crystal's structure and ground state.", "Its volume ends 5% smaller than in the measured structure from which it began. The calculation leaves out thermal and zero-point expansion."], "on_the_method": {"known_error": "Twenty donors' levels were 0.15 eV from measured ones on average, but the seven deeper than 0.1 eV were 0.4 off and the worst 1.4; formation energies were 0.5 eV off for Schottky and Frenkel pairs, nearly all in halides, and a like calculation of neutral oxygen vacancies was 0.8 eV off."}}, "run_times": {"this_property": ["Our DFT code, r²SCAN single point, 2 runs (62 atoms): 11 s (18 k-points) and 20 s (4×4×4 k-mesh) on 16 vCPUs (AMD EPYC).", "Our DFT code, r²SCAN single point with band energies, 4 runs (62 atoms): from 13 s (30 k-points, bands at 4 k-points) to 33 s (32 k-points, bands at 78 k-points) on 16 vCPUs (AMD EPYC), summing to 87 s.", "Our DFT code, HSE06 single point with band energies (62 atoms, 3×3×3 k-mesh, bands at 4 k-points): 6.1 min on 32 vCPUs (Intel Xeon).", "Our DFT code, r²SCAN DFPT Γ-point phonons, permittivity and Born charges with their ground state (62 atoms, 32 k-points, further k-points of its own for the field's response): 7.9 min on 16 vCPUs (Intel Xeon).", "pydefect, finite-size charge corrections, 11 runs: 2 to 4 s each on 4 vCPUs (AMD EPYC), summing to 33 s.", "Our DFT code, r²SCAN+rVV10 relaxation of a supercell's atoms, to compare its spins, 4 runs (124 atoms, 1 k-point): from 4.4 min (4 steps) to 17 min (spin-polarised, 7 steps) on 4 vCPUs (Intel Xeon), summing to 38 min.", "Its runs, timed or not, include those on the perfect crystal, and any on an element, but not those behind its hull of competing phases."]}}